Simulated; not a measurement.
{"film": "amorphous InGaZnO₄ of low density (5.53 g/cm³)", "defect": "an oxygen vacancy", "method": "Plane-wave PAW DFT in VASP 6.6.1, with the potentials In_d, Ga_d_GW, Zn, O and H, at 450 eV, in a periodic amorphous cell of about 72 metal atoms, made self-consistent at the one k-point (¼, ¼, ¼). Each run begins with a rough one in PBEsol, which in a charged cell gives a BRMIX warning, as it starts from neutral atoms. Every run is a single point at a structure that r²SCAN relaxed in our DFT code, in a cell that a learned potential had quenched. A defect's structure is a minimum from a search about one site. It needn't be the lowest there, nor its charge the stable one. The cell has one defect for about 100 O, and a uniform background cancels any charge. Its O are matched to the perfect film's by the least movement, which also names any vacant site, and a distance from the defect is from the nearest of that site and its H. r²SCAN and LAK are meta-GGAs, and HSE06 is a screened hybrid. A shift is a core electron's binding energy, as XPS sees it, less its element's mean in the perfect cell. An initial-state shift has no hole, and is that of the depth of r²SCAN's 1s level, for the metals too. A shift with the hole comes from the cost in total energy of taking an electron from one atom's O 1s, In 3d, Ga 2p or Zn 2p shell and out of the cell, while the valence electrons relax, without spin, and the atoms and the other core electrons are held. That cost less the 1s level's depth is set against its mean over eight O, or two atoms of that metal, drawn at random from the perfect cell, and the difference is added to the initial-state shift. A defect's cell is aligned with the perfect one on the levels of the half of the atoms that lie furthest from the defect. The atoms described are any hydroxyl's O, the nearest metal to any H on metal and, where electrons are trapped, the nearby metal or pair of metals whose spheres gain most s electrons in r²SCAN. Beside an H, those must also match the metals that hold the electrons in our DFT code. If that leaves no O or no metal, the most changed one is added, which is that within 4 Å whose 1s level the defect moves most, up or down. In, Ga and Zn count as bonded to O within 2.65, 2.35 and 2.5 Å, and to H within 2.45, 2.2 and 2.25, and H to O within 1.3.", "film's_making": "The film is modelled by 8 cubic, periodic and stoichiometric cells of 168 atoms, with no surface and no hydrogen of their own. A learned potential cooled each from a melt, at 10 K/ps from 1,900 to 700 K, in a swollen box that it then released, which left it less dense, with wider voids. r²SCAN relaxed the cells to zero pressure, though a cube keeps a shear stress of about 1 GPa, and aged them: it put a vacancy (neutral, and +2) or a proton at each O, or a hydride beside each metal atom, relaxed, undid that and relaxed again, and kept any form that was over 0.04 eV lower with no O–O or metal–metal bond. A wider search can still find lower ones. A sputtered or ALD film isn't made so, and its structure may differ.", "known_errors": "An initial-state shift can have the wrong sign beside a defect: in our first 450 or so defects, r²SCAN's hole added 0.4 to 1.0 eV at a hydroxyl, and took 0.3 to 1.0 eV from a metal with trapped electrons, 0.2 ± 0.1 from a hydride's metal and 0.1 ± 0.2 from an O beside a vacancy. Beside a charged defect that was alone, with no free carriers, the shifts would be roughly 0.2 eV higher for each positive charge and lower for each negative one, which can be 100% of them, and that isn't added. The few drawn atoms leave the zero of the shifts with a hole unsure by about 0.04 eV, or 8% of a shift of 0.5 eV. In five defects' cells, a cutoff of 600 eV or four k-points moved r²SCAN's shifts by at most 0.01 eV, or 2% of their mean size. Between gases, such shifts were within about 5% of those of PySCF with all electrons, though each metal had only two or three gases. No larger cell was tried, and no second code has repeated a film.", "lab_check": "Against hydroxyls' measured O 1s shifts in eight crystalline hydroxides and oxyhydroxides, r²SCAN's were 14% (0.16 eV) off on average, mostly too small, which passes our bar of 25%. LAK's and HSE06's were 12% off. In amorphous InGaZnO₄, ZnGa₂O₄ and ZnAl₂O₄, seven separations of O 1s from a metal's line, less the same in that metal's own oxide, were 92% (0.23 eV) off in r²SCAN, which misses that bar, though the sources themselves scatter by 0.1 to 0.3 eV. The shifts of metal–metal bonds in GaSe and InSe had the right sign and were 33% too small, but are too few for a test. No shift at a vacancy or a hydride was checked.", "series": "XPS shifts: oxygen vacancies in amorphous InGaZnO₄ of low density (5.53 g/cm³)", "cell": {"name": "cell 8, site 127", "atoms_with_no_defect": "In24 Ga24 Zn24 O96", "side_Å": 13.19, "film's_density_g/cm³": 5.53}, "charge": "0", "metals_about_the_vacant_site_in_the_perfect_film": "In4", "atoms_within_4_Å_of_the_defect_or_described_below,_by_their_numbers_in_this_cell,_xyz_in_Å": "the vacant site: 0.00 0.00 0.00; In 19: 1.52 -0.85 -1.04; In 13: 1.48 0.89 1.11; In 8: -1.80 0.54 -1.64; In 23: -1.69 -0.50 1.81; O 91: 0.03 1.20 -2.38; O 120: -2.63 -0.52 -0.07; O 147: 0.07 0.60 2.72; O 83: -0.56 -2.30 1.89; O 157: 1.85 2.48 -0.46; O 126: 0.53 -2.00 -2.44; O 82: 3.16 -0.48 0.67; O 164: -2.22 1.54 1.93; Ga 32: 0.63 2.91 -1.80; O 108: 1.84 -2.99 -0.27; O 163: -1.57 -3.43 -0.67; O 79: 3.26 -0.13 -2.04; O 156: -2.23 -1.01 -2.97; In 7: 1.38 -3.16 1.89", "about_this_form": ["In r²SCAN this form's highest filled level lies 0.3 to 0.7 eV under the conduction edge. "], "atoms": [{"line": "O 1s of atom 91", "is": "the most changed O within 4 Å", "neighbours_(and_how_many_O_each_metal_has)": "Ga at 1.90 Å (4 O), Zn at 1.96 Å (5 O), In at 2.07 Å (4 O)", "from_the_defect_Å": 2.66, "in_the_perfect_film": "Ga at 1.86 Å (4 O), Zn at 1.91 Å (4 O), In at 2.10 Å (5 O)", "moved_from_there_Å": 0.12, "initial-state_shift_in_r²SCAN_eV": 0.53, "of_which_the_change_from_the_perfect_film_eV": 0.49, "shift_with_the_hole_eV": {"r²SCAN": 0.28, "LAK": 0.26, "HSE06": 0.28}}, {"line": "In 3d of atom 19", "is": "a metal with a share of the trapped electrons", "neighbours": "O at 2.06, 2.13, 2.29 and 2.40 Å; nearest metal In at 2.76 Å", "from_the_defect_Å": 2.03, "in_the_perfect_film": "O at 2.04, 2.11, 2.16, 2.21 and 2.21 Å; nearest metal In at 3.06 Å", "moved_from_there_Å": 0.15, "s_electrons_gained_in_r²SCAN": 0.11, "initial-state_shift_in_r²SCAN_eV": 0.37, "of_which_the_change_from_the_perfect_film_eV": 0.15, "shift_with_the_hole_eV": {"r²SCAN": -0.33, "LAK": -0.34, "HSE06": -0.38}}, {"line": "In 3d of atom 13", "is": "a metal with a share of the trapped electrons", "neighbours": "O at 2.13, 2.17, 2.21 and 2.27 Å; nearest metal In at 2.76 Å", "from_the_defect_Å": 2.05, "in_the_perfect_film": "O at 2.11, 2.11, 2.13, 2.15 and 2.18 Å; nearest metal In at 3.06 Å", "moved_from_there_Å": 0.21, "s_electrons_gained_in_r²SCAN": 0.11, "initial-state_shift_in_r²SCAN_eV": 0.6, "of_which_the_change_from_the_perfect_film_eV": 0.18, "shift_with_the_hole_eV": {"r²SCAN": -0.05, "LAK": -0.05, "HSE06": -0.07}}], "other_atoms_within_4_Å": {"columns": "the atom (and its neighbours), its distance from the defect in Å, its initial-state shift in r²SCAN, and the change in that from the perfect film, in eV", "rows": ["In 8 (4 O, was 5 O) 2.49 0.41 0.48", "In 23 (5 O, was 6 O) 2.52 0.10 0.18", "O 120 (In2Zn, was In3Zn) 2.68 -0.07 0.29", "O 147 (In3Zn) 2.79 0.10 0.10", "O 83 (In3Ga) 3.03 -0.12 0.04", "O 157 (InGa2) 3.13 0.44 -0.27", "O 126 (In2Zn) 3.20 -0.38 0.03", "O 82 (In4) 3.26 -0.46 -0.41", "O 164 (In3) 3.32 -0.27 0.02", "Ga 32 (4 O) 3.47 0.19 0.07", "O 108 (In3Ga) 3.52 0.56 -0.07", "O 163 (In2Ga) 3.83 0.27 0.12", "O 79 (In2Ga) 3.84 0.18 -0.21", "O 156 (In3Zn) 3.85 0.67 0.27", "In 7 (6 O) 3.94 0.23 0.04"]}, "initial-state_shifts_in_r²SCAN_of_the_cell's_95_O": {"mean_change_from_the_perfect_film_of_the_12_within_4_Å_eV": 0.03, "greatest_eV": {"here": 1.07, "at_the_same_sites_in_the_perfect_film": 1.15}, "number_over_+0.8_eV": {"here": 2, "at_the_same_sites_in_the_perfect_film": 2}}, "mean_seconds_for_one_hole_on_16_vCPUs,_with_the_last_two_starting_from_r²SCAN's_orbitals": {"the start in PBEsol": 274, "r²SCAN": 437, "LAK": 547, "HSE06": 2695}, "run_times": ["r²SCAN ground state, with core levels and field gradients, in VASP, 2 runs (167 to 168 atoms): 768 to 925 s each on 16 vCPUs (AMD EPYC).", "single points with a core hole in r²SCAN, then LAK, then HSE06, in VASP, 3 runs (167 atoms): 3,471 to 4,384 s each on 16 vCPUs (AMD EPYC, Intel Xeon).", "LAK ground state, with core levels and field gradients, in VASP (167 atoms): 989 s on 16 vCPUs (AMD EPYC).", "HSE06 ground state, with core levels and field gradients, in VASP (167 atoms): 3,474 s on 16 vCPUs (AMD EPYC)."]}